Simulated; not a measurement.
{"formula": "TlAgTe2", "space_group": "I-4m2", "property": "the gap and the moments in HISS, a hybrid with two range separations", "method": {"name": "a middle-range hybrid, starting from the crystal as relaxed in r²SCAN+rVV10", "program": "dft", "run_in": "HISS", "in_general": "HISS has exact exchange only at middle range (Lucero et al., 2012). Spin–orbit coupling and zero-point motion are left out. Allowing for those, in our tests it usually beat HSE06 in main-group semiconductors above 1.5 eV (tetrahedral ones mostly within 0.3), copper and silver halides, and wide-gap ionic crystals, though there it stays too narrow. Narrower gaps were too wide, and transition-metal oxides' by up to 3 eV. The DFT code gives the levels and the moments, and our own scripts find the band edges among them.", "caveats": ["The authors of HISS fitted its three parameters partly to the band gaps of a small set of solids, and this crystal may have been among them."]}, "notes": ["The DFT code calculated the crystal as relaxed in r²SCAN+rVV10, with no atom moved, in HISS, which has exact exchange only at middle range, on PBE: at most 36%, where two electrons are 0.8 Å apart, and none where they meet or are far apart.", "The ground state has no moments and none were allowed here, so a gap that needs them would be missed."], "caution": "Some of these results are doubtful; see the notes after them.", "structure": {"cell": {"a": 3.516, "c": 18.803}, "sites": [["Tl", "2a", 0, 0, 0], ["Ag", "2c", 0, 0.5, 0.25], ["Te", "4e", 0, 0, 0.3653]], "relaxed_in": "r²SCAN+rVV10", "starting_structure": "a calculated one from the Materials Project"}, "values": {"band_gap_by_HISS_in_eV": 0, "excess_of_the_least_direct_gap_over_the_band_gap_by_HISS_in_eV": null}, "notes_on_the_results": {"notes": ["Band gap (HISS): none.", "Band gap (r²SCAN+rVV10): none, so it is a metal. The density of states at the Fermi level, averaged over about 0.1 eV, is 0.34 per eV per atom."], "on_the_method": {"caveats": ["This structure dates from 1964 and is doubtful: its published cell changes greatly when it is relaxed."]}}, "run_times": {"this_calculation": ["HISS single point with band energies (4 atoms, 144 k-points, bands at 6 k-points): 15 min on 16 vCPUs (Intel Xeon).", "HISS single point (4 atoms, 144 k-points): 6.3 min on 16 vCPUs (AMD EPYC).", "Together these used 5.5 vCPU-hours."]}}